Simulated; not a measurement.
{"formula": "Ti12AlSn3", "space_group": "Pmmm", "property": "electric field gradients and quadrupole couplings", "method": {"name": "r²SCAN", "program": "dft", "known_error": "In our tests on 74 crystals, none a known magnet or with a U, 83 quadrupole couplings lay typically 10% from the measured ones, but small ones can be far off, and in four salts with nearly degenerate d orbitals Fe's Mössbauer splittings were mostly 1.6 to 3 times too large."}, "notes": ["The gradients are for atoms at rest. Vzz is the tensor's principal value of largest size. A coupling is the size of eQVzz/h, for the isotope's tabulated quadrupole moment Q (Stone, IAEA, INDC(NDS)-0833, 2021). A site's number counts its element's sites in the structure's order.", "Spin–orbit coupling is left out, which can move the gradients at and beside Sn. In our tests it moved some heavy elements' by next to nothing, and Bi's in Bi₂Se₃ by over half.", "The gradients are those of the magnetic state, whose order, uneven filling of the orbitals or slight distortion can give a site a gradient or an asymmetry that the structure's symmetry forbids. Where it makes a site's atoms differ, the largest is given. An NQR line leaves out the hyperfine field of that order, which would split it.", "The remaining notes are on the crystal's structure and ground state.", "r²SCAN can give a metal moments that are too large, or that the real one lacks, and can choose the wrong order."], "caution": "Some of these results are doubtful; see the notes after them.", "structure": {"cell": {"a": 5.267, "b": 5.253, "c": 10.379}, "sites": [["Ti", "2i", 0.2548, 0, 0], ["Ti", "2j", 0.2499, 0, 0.5], ["Ti", "2r", 0, 0.5, 0.1189], ["Ti", "2r", 0, 0.5, 0.3733], ["Ti", "4v", 0.5, 0.2509, 0.2436], ["Al", "1f", 0.5, 0.5, 0], ["Sn", "1h", 0.5, 0.5, 0.5], ["Sn", "2q", 0, 0, 0.2496]], "relaxed_in": "r²SCAN", "starting_structure": "a calculated one from the Alexandria database"}, "values": {"sites": {"Ti1": {"Vzz_1e21_V_per_m2": -0.36, "asymmetry": 0.75, "isotope": "49Ti", "quadrupole_coupling_size_MHz": 2.15, "highest_NQR_line_MHz": 0.433}, "Ti2": {"Vzz_1e21_V_per_m2": -0.74, "asymmetry": 0.21, "isotope": "49Ti", "quadrupole_coupling_size_MHz": 4.4, "highest_NQR_line_MHz": 0.938}, "Ti3": {"Vzz_1e21_V_per_m2": 2.62, "asymmetry": 0.49, "isotope": "49Ti", "quadrupole_coupling_size_MHz": 15.6, "highest_NQR_line_MHz": 3.27}, "Ti4": {"Vzz_1e21_V_per_m2": 0.65, "asymmetry": 0.94, "isotope": "49Ti", "quadrupole_coupling_size_MHz": 3.87, "highest_NQR_line_MHz": 0.75}, "Ti5": {"Vzz_1e21_V_per_m2": -0.77, "asymmetry": 0.59, "isotope": "49Ti", "quadrupole_coupling_size_MHz": 4.62, "highest_NQR_line_MHz": 0.953}, "Al": {"Vzz_1e21_V_per_m2": -0.49, "asymmetry": 0.02, "Vzz_axis": "along c", "isotope": "27Al", "quadrupole_coupling_size_MHz": 1.75, "highest_NQR_line_MHz": 0.523}, "Sn1": {"Vzz_1e21_V_per_m2": 1.03, "asymmetry": 0.23}, "Sn2": {"Vzz_1e21_V_per_m2": -1.22, "asymmetry": 0.29}}}, "ground_state": {"method": "r²SCAN", "program": "dft", "energy_above_hull_meV_per_atom": 24, "magnetic_order": "ferromagnetic", "kind_of_order_is_decided_in_this_method": false}, "notes_on_the_results": {"notes": ["By Löwdin's projections, Al's p orbital along the axis of Vzz holds 1.00 electrons, and the two across it 0.98 each on average. These counts move charge from anions to cations, so they compare only between sites with like neighbours, and to about 0.03 electron. In our tests an imbalance of under 0.2 electron followed the gradient poorly.", "At Ti1, Ti2, Ti3, Ti4, Ti5, Sn1 and Sn2, a coarser mesh of k-points may change the gradient by up to a quarter, or by 0.04 × 10²¹ V/m² where it is small.", "Where the asymmetry is near 1, Vzz's sign and axis say little.", "The remaining notes are on the crystal's structure and ground state.", "The magnetic order is undecided, since the lowest states are too close to rank with confidence."]}, "run_times": {"this_property": ["r²SCAN single point with electric field gradients, with its SCF unconverged, 2 runs (16 atoms, 648 k-points, spin-polarised): 6.0 to 13 min each on 16 vCPUs.", "r²SCAN single point with electric field gradients (16 atoms, 648 k-points, spin-polarised): 6.7 min on 32 vCPUs (AMD EPYC).", "r²SCAN single point with electric field gradients (16 atoms, 294 k-points, spin-polarised): 6.8 min on 16 vCPUs (AMD EPYC).", "r²SCAN single point (16 atoms, 300 k-points, spin-polarised): 9.1 min on 16 vCPUs (AMD EPYC).", "Together these used 13 vCPU-hours."]}}